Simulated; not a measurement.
{"formula": "MgCo2P", "space_group": "Pnma", "property": "Bader charges", "method": {"name": "r²SCAN, with Bader's analysis of the density", "program": "our DFT code", "known_error": "In our tests on over 100 crystals, our DFT code's and VASP's mean charges of an element differed by 0.01 e in the median, and by about 0.3 e at most, in perchlorates, where our DFT code's match a calculation with all the electrons."}, "notes": ["A Bader charge is not an oxidation state: in a salt it's usually smaller, and in an alloy it also counts how the atoms share the space.", "Our own script averages the atoms' charges, and gives any maximum of the density on a bond between two like atoms of a non-metal or metalloid to those atoms.", "Electrons between the atoms, as in an electride, count as an atom's unless the density has a maximum there.", "The remaining notes are on the crystal's structure and ground state.", "r²SCAN puts the magnetic metals Cr, Fe and Co too low in energy beside many of their compounds, so one that has been made can seem unstable, most of all where that element is among its competing phases.", "r²SCAN can give a metal moments that are too large, or that the real one lacks, and can choose the wrong order."], "caution": "The crystal's structure or ground state is in some doubt; see the notes after the results.", "values": {"mean_charges_e": {"Mg": 1.62, "Co": -0.27, "P": -1.09}, "mean_basin_volumes_Å3": {"Mg": 5.3, "Co": 14.1, "P": 16.4}}, "structure": {"cell": {"a": 6.249, "b": 6.462, "c": 4.945}, "sites": [["Mg", "4c", 0.0094, 0.25, 0.1135], ["Co", "8d", 0.1705, 0.0503, 0.6159], ["P", "4c", 0.3752, 0.25, 0.8911]], "relaxed_in": "r²SCAN", "starting_structure": "a calculated one from the Alexandria database"}, "ground_state": {"method": "r²SCAN", "program": "our DFT code", "energy_above_hull_meV_per_atom": 138, "magnetic_order": "antiferromagnetic"}, "notes_on_the_results": {"notes": ["The remaining notes are on the crystal's structure and ground state.", "In its magnetic order, a distortion strains the crystal by up to 0.9% and shifts atoms by up to 0.03 Å, which is averaged out in the structure that is given."]}, "run_times": {"this_property": ["Our DFT code, r²SCAN single point with Bader charges (32 atoms, 240 k-points, spin-polarised): 2.5 min on 16 vCPUs (AMD EPYC)."]}}